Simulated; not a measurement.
{"step": "TaBr4* → TaBr3* + Br*", "face": "ε-TaN(10-11)", "about": "Part of a network of reactions for the thermal atomic layer deposition of TaN on itself. The slab was cut from the crystal at rev-vdW-DF2's lattice (a = 5.210, c = 2.913 Å), and is 9.2 Å thick, with its lowest 58% of atoms held and N outermost. In rev-vdW-DF2 it had the lowest surface energy of 12 endings with the film's own formula, of 4 low-index faces that aren't polar, each in its smallest cell. In rev-vdW-DF2's tests of this slab with Cl, CO and an adatom, a finer k-mesh than the energies' moved an energy of adsorption by up to 0.02 eV (0.7%), a wider cell (where the site was the same) by 0.006 eV (0.3%), and more held layers by 0.03 eV (1.1%), where the percentages are of those energies' mean size. Vibrations are taken on a rigid slab, so by the reduced mass the stretch of a bond to one of its N, other than H's, can be a quarter or more too low. The film is taken to be this form of the crystal, though it may grow in another, or be amorphous.", "method": "Plane-wave PAW DFT in our DFT code. rev-vdW-DF2 made the structures and vibrations, from starts that learned potentials proposed, and r²SCAN+rVV10, optB88-vdW and RPBE are single points on those structures. optB88-vdW is close kin to rev-vdW-DF2, so their agreement shows little, and RPBE has no dispersion, so it binds large fragments too weakly. A star marks what is adsorbed. Each fragment is alone in its cell on a clean face, where a film that grows is crowded and rough. Energies are electronic, with no zero-point energy unless they say so. The slab is Ta48N48, with its lowest 56 atoms held, in a cell of 1.12 nm² by 25 Å, with a dipole correction. Its k-mesh is 2×2 shifted for structures and 3×3 shifted for energies, which are extrapolated from a Gaussian smearing of 0.2 eV. Each energy had a search for lower electronic states. rev-vdW-DF2's also tested for a magnet, and the other methods have spin only where it found one. Wavenumbers are with the slab held still, so by the reduced mass the stretch of a bond to one of its atoms is too low, by up to about half where that atom is much the lighter. Reactants and products are each at their lowest found, and apart, from runs that aren't among those timed here. Atoms count as bonded within 1.22 times the sum of their covalent radii plus 0.1 Å, and hollows of different stacking aren't told apart.", "search": "The learned potential PET-MAD began 18 scans and 40 guesses with the bonds half made, and refined the lowest, which it also tried at 24 other places. Another learned potential climbed from 32 copies of the lowest tops. DFT tried 3 of the lowest paths, and a lower one may exist. Moves between sites and conformers are taken to be faster than the step. One calculator jumped between all these structures, which is the likely cause of any warning on its trajectory's energy.", "known_errors": ["Against 15 barriers of small molecules on Ru, Rh, Ir and NiAl, derived from measurements (three are those of functionals that match molecular beams, one of them RPBE), the mean absolute error was 0.41 eV (46% of the mean size) in rev-vdW-DF2, 0.50 (55%) in r²SCAN+rVV10, 0.35 (39%) in optB88-vdW and 0.16 (18%) in RPBE. On average rev-vdW-DF2 put the 7 from the gas 0.56 eV (77%) too low, the 5 splittings on the surface 0.29 eV (31%) too low and the 3 recombinations 0.28 eV (22%) too high. In rev-vdW-DF2, 29 differences between them of over 0.2 eV (0.87 on average) were 58% off, and 86% had the right sign. So rev-vdW-DF2 missed our pass mark (0.2 eV and 25%, with differences under 50% off and 85% right in sign). RPBE met it. Trends between faces are barely tested. No measured case had a halogen, a precursor or a large ligand, or was on Mo or a silicide.", "In all 26 whole reactions that were checked against tabulated enthalpies (of metal halides, carbonyls and RuO₄), all four methods put the way from the gaseous precursor to the film too far uphill, by a mean 1.6 to 1.9 eV a molecule (47% to 57% of the mean size). Their spread doesn't show this error, and how it's shared among the steps is unknown.", "A random 162 steps were searched again on PET-MAD alone, about three times as hard and from another seed. In rev-vdW-DF2 its top was over 0.1 eV lower (about 14% of a typical barrier) in 24, and that much higher in 11. Only 10 of the lower ones were converged saddles that lead to the products, and those were at most 0.5 eV lower.", "As a test of the program alone, VASP made r²SCAN+rVV10 single points on the same structures for 1099 steps of smaller fragments without spin. Its barriers differed from our DFT code's by a mean 0.004 eV (0.6% of their mean size), and by at most 0.03."], "outcome": "The top is a saddle that was converged on DFT's forces, with a negative curvature along its mode. DFT relaxations from its two sides gave the structures before and after it. Those could stop at 0.05 eV/Å, so either may be a shelf and no true minimum.", "top_above_the_reactants_eV": {"rev-vdW-DF2": 0.19, "r²SCAN+rVV10": 0.19, "optB88-vdW": 0.24, "RPBE": 0.33, "range": "0.14 eV, 59% of their mean size (0.05 eV without RPBE)"}, "reaction_energy_eV": {"rev-vdW-DF2": -0.76, "r²SCAN+rVV10": -0.8, "optB88-vdW": -0.74, "RPBE": -0.64, "range": "0.16 eV, 22% of their mean size (0.06 eV without RPBE)", "signs": "agree"}, "rates": {"about": "By transition-state theory, at kT/h over the highest in free energy of the top and the two sides, with no tunnelling, diffusion or count of equivalent paths. Where two fragments meet, a constant is per site, and is to be multiplied by both coverages. The adsorbate's atoms vibrate harmonically on a rigid slab, with imaginary modes and those under 50 cm⁻¹ raised to that, which understates the entropy of what is loosely bound.", "°C": [200, 300, 400], "forward": {"rev-vdW-DF2_zero_point_change_to_the_top_eV": -0.01, "rev-vdW-DF2_prefactor_over_the_top_at_300_°C_per_s": "2.8e+12", "log10_rate_constant_per_s": {"rev-vdW-DF2": [10.5, 10.9, 11.1], "r²SCAN+rVV10": [10.4, 10.8, 11.0], "optB88-vdW": [9.9, 10.4, 10.7], "RPBE": [9.0, 9.6, 10.0], "range": [1.5, 1.3, 1.1], "range_without_RPBE": [0.6, 0.5, 0.4]}}, "backward": {"rev-vdW-DF2_zero_point_change_to_the_top_eV": 0.0, "rev-vdW-DF2_prefactor_over_the_top_at_300_°C_per_s": "2.4e+12", "log10_rate_constant_per_s": {"rev-vdW-DF2": [2.3, 4.0, 5.3], "r²SCAN+rVV10": [1.9, 3.7, 5.0], "optB88-vdW": [1.9, 3.7, 5.0], "RPBE": [2.1, 3.9, 5.2], "range": [0.4, 0.3, 0.3], "range_without_RPBE": [0.4, 0.3, 0.3]}}}, "in_rev-vdW-DF2": {"apart": {"TaBr4*": "Ta to 2 N and 4 Ta; Br to 2 Ta; Br to 1 Ta (×2)", "TaBr3*": "Ta to 2 N and 5 Ta; Br to 2 Ta; Br to 1 Ta (×2)", "Br*": "Br to 2 Ta"}, "along_the_path": {"before": {"eV_against_the_top_on_the_structures_mesh": -0.06, "parting_Ta1–Br5_Å": 2.73, "bonded": "Ta to 2 N and 3 Ta; Br to 1 Ta (×2); Br to 2 Ta"}, "top": {"eV_against_the_top_on_the_structures_mesh": 0.0, "parting_Ta1–Br5_Å": 3.13, "bonded": "Ta to 2 N and 4 Ta; Br to 3 Ta; Br to 2 Ta (×2)"}, "after": {"eV_against_the_top_on_the_structures_mesh": -0.58, "parting_Ta1–Br5_Å": 4.46, "bonded": "Ta to 2 N and 4 Ta; Br to 3 Ta; Br to 2 Ta (×2)"}}, "at_the_top": {"bonds_to_the_slab_Å": {"Ta1–N(s)": [2.01, 2.16], "Ta1–Ta(s)": [2.85, 2.97, 3.0, 3.65], "Br2–Ta(s)": [2.7, 3.17, 3.26], "Br4–Ta(s)": [2.68, 2.9], "Br5–Ta(s)": [2.72, 3.26]}, "own_bonds_Å": {"Ta1–Br2": 2.7, "Ta1–Br3": 2.52, "Ta1–Br4": 2.87, "Ta1–Br5": 3.13}, "bader_charge_e": -0.66, "bader_charges_e": {"Ta1": 1.58, "Br2": -0.54, "Br3": -0.56, "Br4": -0.56, "Br5": -0.57}, "work_function_eV": {"clean": 4.28, "with_it": 4.86}, "d_band_centre_of_the_bonded_atoms_when_clean_eV": 0.94, "largest_move_of_a_slab_atom_Å": 0.16, "wavenumbers_cm-1": "40i 32 45 47 57 74 96 108 124 131 140 154 158 174 238", "structure_Å": "Ta1 0.00 0.00 1.09; Br2 2.26 -1.42 1.48; Br3 -0.23 -0.16 3.59; Br4 -2.50 1.37 1.41; Br5 1.39 2.77 1.53; Ta(s) -1.81 0.44 -1.25; Ta(s) 0.12 3.09 -0.85; Ta(s) 0.14 -2.21 -0.88; N(s) 0.23 1.04 -0.78; Ta(s) 2.32 0.41 -0.51; N(s) -1.33 -1.18 0.15; Ta(s) 3.65 -2.22 -1.25; Ta(s) -3.04 3.14 -0.53"}}, "run_times": ["a search for a fragment's poses with the learned potential PET-MAD (101 atoms): 663 s on 16 vCPUs (Intel Xeon).", "a search for a step's saddles with the learned potential PET-MAD (101 atoms): 746 s on 16 vCPUs (Intel Xeon).", "rev-vdW-DF2 search for a saddle and its ends in our DFT code, with the learned potential PET-MAD choosing the steps, 2 runs (101 atoms): 775 to 4,122 s each on 16 vCPUs (Intel Xeon).", "rev-vdW-DF2 relaxation of a slab in our DFT code (96 atoms): 72 s on 16 vCPUs (AMD EPYC).", "rev-vdW-DF2 single point on a slab in our DFT code, with a search for lower electronic states, 3 runs (96 to 101 atoms): 51 to 1,466 s each on 16 vCPUs (Intel Xeon).", "r²SCAN+rVV10 single point on a slab in our DFT code, with a search for lower electronic states, 2 runs (96 to 101 atoms): 230 to 514 s each on 16 vCPUs (AMD EPYC, Intel Xeon).", "optB88-vdW single point on a slab in our DFT code, with a search for lower electronic states, 2 runs (96 to 101 atoms): 78 to 193 s each on 16 vCPUs (AMD EPYC, Intel Xeon).", "RPBE single point on a slab in our DFT code, with a search for lower electronic states, 2 runs (96 to 101 atoms): 87 to 153 s each on 16 vCPUs (Intel Xeon).", "searches for saddles and their ends with a learned potential, and not DFT (101 atoms): 44 s on one shared H100.", "rev-vdW-DF2 force constants of an adsorbate by finite differences in our DFT code (101 atoms): 1,825 s on 16 vCPUs (Intel Xeon)."]}